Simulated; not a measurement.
{"formula": "Ag3SnCl8", "space_group": "C222", "property": "phonon spectrum", "method": {"name": "harmonic phonons by finite displacements in r²SCAN+rVV10", "program": "The DFT code for the forces and phonopy 4.13 for the interpolation, with our own scripts for the force constants and sums", "known_error": "In our tests on crystals that r²SCAN makes magnetic metals, the highest optical frequency at Γ, without any longitudinal shift, was typically 4% from the measured one and at worst 19% (12 crystals), but it gave a stable ferromagnet (hcp Co) a large imaginary mode in two programs."}, "notes": ["The force constants are from frozen waves at 6 distinct wavevectors, on a superlattice that is at least 13 Å across. The softest waves were calculated again with more k-points.", "The electrons are smeared by 0.15 eV, which weakens any anomaly that comes from the Fermi surface.", "The sums over the modes are given whether or not the crystal survives to each temperature, and leave out anharmonicity, thermal expansion, the electrons' part and the spins' part.", "The k-points can move a metal's low modes far: in our tests a denser mesh raised one by half in one metal, and made a large imaginary one real in another.", "The spectrum is that of this magnetic state, and weak moments that the real metal lacks could hide an instability.", "An instability that the Fermi surface causes between the calculated wavevectors could be missed, as could a weak one to a uniform strain.", "The Debye temperature is that of a Debye spectrum with the same mean frequency, and can lie far from the usual one, which rests on the sound waves.", "The dispersion's lines are in the reciprocal axes of the conventional cell, and run from Γ up to the wave that doubles the primitive cell. A point with * is interpolated, which is least sure for the lowest branches, and can make a real mode imaginary.", "Wavevectors q are in the reciprocal axes of the conventional cell. After ≡ comes the shortest equivalent one.", "The values leave out spin–orbit coupling.", "The remaining notes are on the crystal's structure and ground state.", "Without a U, r²SCAN+rVV10 can turn an insulating oxide or halide with moments into a metal.", "r²SCAN+rVV10 can give a metal moments that are too large, or that the real one lacks, and can choose the wrong order."], "caution": "Some of these results are doubtful; see the notes after them.", "structure": {"cell": {"a": 7.055, "b": 11.012, "c": 7.614}, "sites": [["Ag", "2a", 0, 0, 0], ["Ag", "4k", 0.25, 0.25, 0.7632], ["Sn", "2d", 0, 0, 0.5], ["Cl", "4g", 0, 0.2352, 0], ["Cl", "4h", 0, 0.2259, 0.5], ["Cl", "8l", 0.25, -0.0026, 0.7218]], "relaxed_in": "r²SCAN+rVV10", "starting_structure": "a calculated one from the Alexandria database"}, "values": {"has_imaginary_modes": null, "highest_frequency_cm-1": 315, "optical_frequencies_at_gamma_cm-1": [33, 45, 47, 57, 62, 65, 71, 84, 97, 100, 101, 104, 110, 120, 121, 130, 138, 149, 163, 163, 167, 186, 189, 196, 220, 230, 233, 240, 254, 275, 296, 304, 304], "frequencies_at_zone_boundary_cm-1": {"q = (0, 0, 1/2)": [11, 21, 29, 41, 41, 52, 58, 64, 74, 82, 94, 96, 99, 101, 106, 109, 116, 119, 137, 138, 148, 157, 164, 175, 182, 192, 199, 218, 223, 225, 239, 253, 275, 295, 298, 305], "q = (1, 0, 0) ≡ (0, 1, 0)": [18, 31, 32, 39, 40, 59, 62, 62, 64, 70, 75, 77, 93, 98, 104, 109, 116, 119, 148, 148, 153, 161, 165, 170, 182, 187, 191, 218, 232, 240, 240, 253, 274, 296, 304, 305], "q = (1, 0, 1/2) ≡ (0, 1, 1/2)": [20, 36, 40, 41, 42, 48, 66, 70, 74, 76, 88, 89, 91, 101, 102, 111, 118, 122, 144, 148, 149, 164, 165, 176, 184, 185, 195, 216, 222, 235, 241, 251, 274, 295, 298, 305], "q = (1/2, 1/2, 0)": [26, 26, 35, 46, 49, 52, 66, 69, 74, 75, 82, 90, 93, 96, 100, 110, 111, 117, 139, 148, 152, 163, 163, 185, 187, 188, 197, 201, 226, 233, 239, 246, 274, 293, 297, 315], "q = (1/2, 1/2, 1/2)": [26, 30, 41, 43, 50, 52, 67, 71, 74, 80, 85, 86, 91, 99, 106, 118, 120, 127, 128, 137, 148, 159, 162, 177, 185, 187, 192, 194, 229, 240, 241, 252, 274, 292, 298, 306]}, "dispersion_cm-1": {"(ζ, 0, 0)": {"ζ = 0": [0, 0, 0, 33, 45, 47, 57, 62, 65, 71, 84, 97, 100, 101, 104, 110, 120, 121, 130, 138, 149, 163, 163, 167, 186, 189, 196, 220, 230, 233, 240, 254, 275, 296, 304, 304], "ζ = 1/2*": [23, 32, 36, 47, 50, 51, 64, 65, 76, 79, 83, 89, 93, 95, 100, 105, 115, 115, 141, 150, 151, 162, 164, 184, 187, 187, 199, 200, 225, 233, 240, 246, 274, 293, 297, 314], "ζ = 1": [18, 31, 32, 39, 40, 59, 62, 62, 64, 70, 75, 77, 93, 98, 104, 109, 116, 119, 148, 148, 153, 161, 165, 170, 182, 187, 191, 218, 232, 240, 240, 253, 274, 296, 304, 305]}, "(0, ζ, 0)": {"ζ = 0": [0, 0, 0, 33, 45, 47, 57, 62, 65, 71, 84, 97, 100, 101, 104, 110, 120, 121, 130, 138, 149, 163, 163, 167, 186, 189, 196, 220, 230, 233, 240, 254, 275, 296, 304, 304], "ζ = 1/2*": [14, 16, 33, 34, 48, 48, 54, 62, 65, 71, 82, 85, 99, 101, 103, 112, 116, 123, 139, 142, 147, 163, 164, 169, 184, 188, 194, 220, 233, 234, 240, 253, 275, 296, 304, 305], "ζ = 1": [18, 31, 32, 39, 40, 59, 62, 62, 64, 70, 75, 77, 93, 98, 104, 109, 116, 119, 148, 148, 153, 161, 165, 170, 182, 187, 191, 218, 232, 240, 240, 253, 274, 296, 304, 305]}, "(0, 0, ζ)": {"ζ = 0": [0, 0, 0, 33, 45, 47, 57, 62, 65, 71, 84, 97, 100, 101, 104, 110, 120, 121, 130, 138, 149, 163, 163, 167, 186, 189, 196, 220, 230, 233, 240, 254, 275, 296, 304, 304], "ζ = 1/4*": [8, 14, 32, 33, 37, 47, 56, 64, 71, 87, 87, 91, 100, 102, 106, 112, 113, 116, 138, 138, 149, 162, 164, 170, 181, 190, 198, 219, 227, 233, 236, 254, 275, 295, 301, 304], "ζ = 1/2": [11, 21, 29, 41, 41, 52, 58, 64, 74, 82, 94, 96, 99, 101, 106, 109, 116, 119, 137, 138, 148, 157, 164, 175, 182, 192, 199, 218, 223, 225, 239, 253, 275, 295, 298, 305]}}, "density_of_states": {"bin_width_cm-1": 20, "percent_of_modes": [1, 8, 9, 9, 11, 11, 4, 7, 7, 9, 2, 7, 4, 3, 4, 4]}, "mean_frequency_cm-1": 143, "mean_frequency_by_element_cm-1": {"Ag": 83, "Sn": 148, "Cl": 165}, "debye_temperature_of_the_mean_frequency_K": 275, "widest_gap_cm-1": 19, "branch_groups": [{"branches": 32, "range_cm-1": [0, 254], "kinetic_energy_percent": {"Cl": 65, "Ag": 28}}, {"branches": 1, "range_cm-1": [273, 275], "kinetic_energy_percent": {"Cl": 76, "Sn": 24}}, {"branches": 3, "range_cm-1": [292, 315], "kinetic_energy_percent": {"Cl": 81, "Sn": 19}}], "zero_point_energy_meV_per_atom": 26.6, "vibrational_free_energy_meV_per_atom": {"50 K": 25, "100 K": 19, "200 K": -6, "298 K": -43, "600 K": -197, "1000 K": -462}, "vibrational_entropy_J_per_K_mol_atoms": {"50 K": 7.2, "100 K": 16.8, "200 K": 30.8, "298 K": 40.0, "600 K": 57.0, "1000 K": 69.6}, "isochoric_heat_capacity_J_per_K_mol_atoms": {"50 K": 10.1, "100 K": 17.4, "200 K": 22.4, "298 K": 23.7, "600 K": 24.6, "1000 K": 24.8}, "isochoric_specific_heat_at_298_K_J_per_g_K": 0.392, "mean_on_site_force_constant_N_per_m": {"Ag": 61, "Sn": 223, "Cl": 70}, "rms_displacement_along_one_axis_at_298_K_Å": null, "rms_displacement_along_one_axis_at_0_K_Å": null, "rms_displacement_by_axis_at_298_K_Å": null}, "ground_state": {"method": "r²SCAN+rVV10", "program": "dft", "energy_above_hull_meV_per_atom": 13, "magnetic_order": "ferromagnetic"}, "notes_on_the_results": {"notes": ["The zone's boundary is listed only where a wave doubles the cell. The softest mode there has 60% of its kinetic energy on Ag and 34% on Cl. Ag moves furthest.", "A mode at Γ or on the zone's boundary is too soft, beside the calculation's noise, to be sure of its frequency or that it's real, so the displacements are unsettled and may be far off, and the sums at 50 to 200 K are less sure than the rest.", "It's calculated as a metal, without LO–TO splitting, so if the real crystal has a gap, the top of each band of modes may be too low.", "The forces are those of its calculated ferromagnetic order at 0 K.", "The remaining notes are on the crystal's structure and ground state.", "The ground state's Fermi level lies about 0.6 eV below a gap of about 1.2 eV, with 1 hole between them for every 12 atoms."]}, "run_times": {"this_property": ["r²SCAN+rVV10 single point, 122 runs (spin-polarised): from 25 s (12 atoms, 256 k-points) to 9.2 min (24 atoms, 240 k-points) on 16 vCPUs, summing to 5.9 h.", "phonopy, phonon spectrum and thermal properties from given force constants (12 atoms): 1 s on 4 vCPUs (AMD EPYC).", "phonopy, phonon density of states from given force constants (12 atoms): 1 s on 4 vCPUs (AMD EPYC).", "phonopy, phonon dispersion from given force constants (12 atoms): 1 s on 4 vCPUs (AMD EPYC).", "Together these used 94 vCPU-hours."]}}